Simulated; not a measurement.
{"formula": "Sr3MgSb2O9", "space_group": "P-3m1", "property": "electronic permittivity and Born charges", "method": {"name": "HSE06 perturbation theory, with the ions held, on the structure from r²SCAN", "program": "dft", "known_error": "In our tests of HSE06 on 19 crystals without moments, the electronic permittivity was typically 2% from the measured one, and at worst 35% too low."}, "notes": ["The indices and the reflectance, at normal incidence, hold well below the gap and above the vibrations, and the polarisability is by Clausius and Mossotti's relation. A single permittivity is a mean over directions, and the single index and the reflectance follow from the mean electronic permittivity. The principal indices are listed lowest first, and the birefringence is their spread.", "Tensors have x along a and y in the plane of a and b, and a Born tensor is that of the atom at its site's listed position, with a row for each direction of the field. An element's sites are numbered in the structure's order.", "The values leave out spin–orbit coupling.", "The remaining notes are on the crystal's structure and ground state.", "The gap in r²SCAN is typically 20 to 30% too narrow, by our tests."], "caution": "Some of these results are doubtful; see the notes after them.", "values": {"electronic_permittivity": 3.58, "refractive_index": 1.89, "principal_refractive_indices": [1.89, 1.89, 1.895], "birefringence": 0.005, "reflectance_below_the_gap": 0.095, "electronic_polarisability_Å3_per_formula_unit": 21.1, "electronic_permittivity_tensor": [[3.57, 0, 0], [0, 3.57, 0], [0, 0, 3.59]], "born_charges_e": [{"site": "Sr1", "mean": 2.52, "tensor": [[2.62, 0, 0], [0, 2.62, 0], [0, 0, 2.32]]}, {"site": "Sr2", "mean": 2.58, "tensor": [[2.52, 0, 0], [0, 2.52, 0], [0, 0, 2.69]]}, {"site": "Mg", "mean": 2.42, "tensor": [[2.35, 0, 0], [0, 2.35, 0], [0, 0, 2.57]]}, {"site": "Sb", "mean": 4.68, "tensor": [[4.75, 0, 0], [0, 4.75, 0], [0, 0, 4.55]]}, {"site": "O1", "mean": -2.33, "tensor": [[-1.65, 0, 0], [0, -3.11, -1.09], [0, -0.92, -2.22]]}, {"site": "O2", "mean": -2.08, "tensor": [[-2.18, 0.2, -0.23], [0.2, -1.95, 0.13], [-0.33, 0.19, -2.12]]}]}, "structure": {"cell": {"a": 5.638, "c": 6.935}, "sites": [["Sr", "1a", 0, 0, 0], ["Sr", "2d", "1/3", "2/3", 0.3481], ["Mg", "1b", 0, 0, 0.5], ["Sb", "2d", "1/3", "2/3", 0.8264], ["O", "3e", 0.5, 0, 0], ["O", "6i", 0.1687, 0.8313, 0.674]], "relaxed_in": "r²SCAN", "starting_structure": "a calculated one from the Alexandria database"}, "ground_state": {"method": "r²SCAN", "program": "dft", "energy_above_hull_meV_per_atom": 0, "magnetic_order": "none"}, "notes_on_the_results": {"notes": ["The structure's stability wasn't tested in HSE06. In r²SCAN a vibration at Γ is imaginary, at 71i cm⁻¹."]}, "run_times": {"this_property": ["HSE06 single point (15 atoms, 36 k-points): 15 s on 16 vCPUs (AMD EPYC).", "HSE06 DFPT permittivity and Born charges with their ground state (15 atoms, 36 k-points, further k-points of its own for the field's response): 65 s on 16 vCPUs (AMD EPYC).", "Together these used 21 vCPU-minutes."]}}